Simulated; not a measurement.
{"formula": "NaUF6", "space_group": "Fm-3m", "property": "orbital make-up of the electronic states", "method": {"name": "r²SCAN+U (U = 1 eV on uranium), with Löwdin's projections of the states", "program": "dft", "known_error": "We haven't tested it with a U on an f shell, and without a U another choice of orbitals often changes a share by 10 to 60% of itself, and typically moves a centre by 0.1 eV, or by 0.3 for an early metal's d and 0.7 for a metal's p."}, "notes": ["The DFT code projects the states on free atoms' orbitals, made orthogonal by Löwdin's method, and our own script averages over energy, so counts and shares are approximate.", "A shell's centre is the mean energy of the middle 80% of its filled states, over all its element's atoms, and its marks are the means around their 10% and 90% points. Its count includes its share of the bonds, so a formally empty shell has one too.", "What a shell has below the lowest energy that is counted, as in the 2s bands of N, O and F, is left out, so its count can be short.", "Energies are from the valence-band top, and states are counted down to −12 eV. A shell may have gaps between its marks, so its centre is a mean and needn't be a level. Weight in a distant band can pull a mark far out, and the centre too.", "The U lowers the filled states of the shell that it acts on and raises the empty ones, so these figures depend on its size.", "In reality the 5f states of U are much changed by spin–orbit coupling and by correlation, which are left out, so their figures are only a rough guide.", "The shares of the highest filled and the lowest empty state are means over any states that are degenerate with them. Those within 0.3 eV can differ, since a flatter band nearby can outweigh that state.", "The rest of the states lies in shells that aren't named, such as most elements' outer s, or in no orbital, as between the atoms. Most metals' empty p shells aren't projected on, so their neighbours' counts and shares take in part of that weight.", "The d shell of U is wide enough to take in part of the neighbours' states, so its weight in the filled states can be too high.", "The remaining notes are on the crystal's structure and ground state.", "The ground state's moments on uranium are the spins alone, without the orbital moments that spin–orbit coupling brings. The real moments on uranium, and their order, may be quite different, or they may vanish.", "In our tests on UO₂, CeO₂ and CeF₃, the gap in r²SCAN+U was about 1 to 3 eV too narrow (against the measured gaps in Chen and Kaltsoyannis, J. Phys. Chem. C 126, 11426, 2022; Lukens et al., Chemical Science, 2023; and Itoh et al., Journal of Luminescence, 2009).", "With spin–orbit coupling a gap in r²SCAN+U is usually too narrow, so it needn't be nearer the real one than the gap without.", "r²SCAN+U can choose the wrong magnetic order, or give one to a crystal that really has none."], "caution": "The crystal's structure or ground state is in some doubt; see the notes after the results.", "values": {"filled_shells": {"U 6d": {"electrons_per_atom": 1.3, "centre_eV": -4.26, "lower_mark_eV": -5.0, "upper_mark_eV": -3.9}, "U 5f": {"electrons_per_atom": 2.4, "centre_eV": -2.04, "lower_mark_eV": -3.8, "upper_mark_eV": 0.0}, "F 2p": {"electrons_per_atom": 5.4, "centre_eV": -3.44, "lower_mark_eV": -4.6, "upper_mark_eV": -2.5}}, "shares_within_0.3_eV_of_the_valence_band_top_percent": {"U 5f": 99, "the rest": 1}, "shares_within_0.3_eV_of_the_conduction_band_bottom_percent": {"U 5f": 88, "F 2p": 10, "the rest": 2}, "shares_of_the_highest_filled_state_percent": {"U 5f": 99, "the rest": 1}, "shares_of_the_lowest_empty_state_percent": {"U 5f": 92, "F 2p": 7, "the rest": 1}, "other_spins_edge_below_the_valence_band_top_eV": 2.32, "other_spins_edge_above_the_conduction_band_bottom_eV": 0.05, "top_and_bottom_have_opposite_spins": false}, "structure": {"cell": {"a": 8.715}, "sites": [["Na", "4a", 0, 0, 0], ["U", "4b", 0.5, 0.5, 0.5], ["F", "24e", 0.2614, 0, 0]], "relaxed_in": "r²SCAN+U (U = 1 eV on uranium)", "starting_structure": "a calculated one from the Materials Project"}, "ground_state": {"method": "r²SCAN+U", "program": "dft", "energy_above_hull_meV_per_atom": 0, "magnetic_order": "ferromagnetic", "kind_of_order_is_decided_in_this_method": false}, "notes_on_the_results": {"notes": ["The remaining notes are on the crystal's structure and ground state.", "The magnetic order is undecided, since the lowest states are too close to rank with confidence.", "The electrons with a U may settle in several states, and this is the lowest that a search found in this cell."]}, "run_times": {"this_property": ["r²SCAN+U single point with density of states (8 atoms, 5×5×5 k-mesh, 11×11×11 k-mesh for the density of states, spin-polarised): 8 s on 16 vCPUs (AMD EPYC)."]}}